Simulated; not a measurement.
{"formula": "NiAuZn", "space_group": "I4mm", "property": "plasma frequency and Fermi velocity", "method": {"name": "r²SCAN", "program": "The DFT code and BoltzTraP2 26.3.1", "known_error": "In our tests on 28 metals, its plasma frequencies missed the measured ones by 13% in the median and were mostly too high, most of all in the magnets Fe and FeSn, at 1.7 and 2.6 times the measured."}, "notes": ["BoltzTraP2 interpolated the bands from 525 irreducible k-points. The sums over the Fermi surface are at 300 K, without spin–orbit coupling. The plasma frequency is Drude's, unscreened. All electrons are taken to have one mean free path λ, which isn't calculated. Correlations that make electrons heavier are left out."], "structure": {"cell": {"a": 2.819, "c": 10.35}, "sites": [["Ni", "2a", 0, 0, 0], ["Au", "2a", 0, 0, 0.3249], ["Zn", "2a", 0, 0, 0.6403]], "relaxed_in": "r²SCAN", "starting_structure": "a calculated one from the Alexandria database"}, "values": {"plasma_frequency_eV": 6.45, "rms_fermi_velocity_1e5_m_per_s": 7.92, "resistivity_times_mean_free_path_1e-16_ohm_m2": 9.84, "lowest_plasma_frequency_eV": 6.1, "highest_plasma_frequency_eV": 7.09, "resistivity_times_mean_free_path_along_best_axis_1e-16_ohm_m2": 8.83, "resistivity_times_mean_free_path_along_worst_axis_1e-16_ohm_m2": 10.4}, "ground_state": {"method": "r²SCAN", "program": "dft", "energy_above_hull_meV_per_atom": 65, "magnetic_order": "none"}, "notes_on_the_results": {"notes": ["The plasma frequency is 6.10 eV in the ab plane and 7.09 along c, with a root mean square of 6.45. On their own k-mesh, these sums have 0.35 states per eV and atom at the Fermi level.", "The resistivity times λ is 10.4 × 10⁻¹⁶ Ω m² in the ab plane and 8.83 along c, with a harmonic mean of 9.84."]}, "run_times": {"this_property": ["r²SCAN single point with band energies, 3 runs (3 atoms, 1,125 k-points): from 12 s (bands at 161 k-points) to 21 s (bands at 525 k-points) on 4 vCPUs (Intel Xeon), summing to 53 s.", "BoltzTraP2, band interpolation and Boltzmann transport, 2 runs (3 atoms, 4 bands): 11 s (161 irreducible k-points) and 13 s (525 irreducible k-points) on 4 vCPUs (AMD EPYC).", "Together these used 5.1 vCPU-minutes."]}}